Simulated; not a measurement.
{"formula": "Ca2Pt2Al3", "space_group": "C2/m", "property": "plasma frequency and Fermi velocity", "method": {"name": "r²SCAN", "program": "The DFT code and BoltzTraP2 26.3.1", "known_error": "In our tests on 28 metals, its plasma frequencies missed the measured ones by 13% in the median and were mostly too high, most of all in the magnets Fe and FeSn, at 1.7 and 2.6 times the measured."}, "notes": ["BoltzTraP2 interpolated the bands from 1016 irreducible k-points. The sums over the Fermi surface are at 300 K, without spin–orbit coupling. The plasma frequency is Drude's, unscreened. All electrons are taken to have one mean free path λ, which isn't calculated. Correlations that make electrons heavier are left out."], "structure": {"cell": {"a": 10.672, "b": 4.158, "c": 7.207, "beta": 117.89}, "sites": [["Ca", "4i", 0.3578, 0, 0.2279], ["Pt", "4i", 0.3711, 0, 0.791], ["Al", "2a", 0, 0, 0], ["Al", "4i", 0.1501, 0, 0.4385]], "relaxed_in": "r²SCAN", "starting_structure": "a calculated one from the Alexandria database"}, "values": {"plasma_frequency_eV": 4.23, "rms_fermi_velocity_1e5_m_per_s": 6.54, "resistivity_times_mean_free_path_1e-16_ohm_m2": 20.1, "lowest_plasma_frequency_eV": 3.01, "highest_plasma_frequency_eV": 5.37, "resistivity_times_mean_free_path_along_best_axis_1e-16_ohm_m2": 15.1, "resistivity_times_mean_free_path_along_worst_axis_1e-16_ohm_m2": 29.9}, "ground_state": {"method": "r²SCAN", "program": "dft", "energy_above_hull_meV_per_atom": 10, "magnetic_order": "none"}, "notes_on_the_results": {"notes": ["The plasma frequency is 5.37 eV along b, 3.97 at 13° from the normal to the ab plane and 3.01 at 13° from a, with a root mean square of 4.23. On their own k-mesh, these sums have 0.32 states per eV and atom at the Fermi level.", "The resistivity times λ is 15.1 × 10⁻¹⁶ Ω m² along b, 20.1 at 13° from the normal to the ab plane and 29.9 at 13° from a, with a harmonic mean of 20.1."]}, "run_times": {"this_property": ["r²SCAN single point with band energies, 5 runs (7 atoms, 300 k-points): from 6 s (bands at 418 k-points) to 10 s (bands at 1,016 k-points) on 16 vCPUs (AMD EPYC), summing to 41 s.", "BoltzTraP2, band interpolation and Boltzmann transport, 3 runs (7 atoms, 4 bands): from 6 s (144 irreducible k-points) to 8 s (1,016 irreducible k-points) on 4 vCPUs (AMD EPYC), summing to 21 s.", "Together these used 12 vCPU-minutes."]}}